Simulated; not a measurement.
{"series": "Reduction of M(VI) with 5 × fluoride, at a net charge of 0, to M(V), with no proton", "what_changes": "the element M", "about": "These values are gathered from the members' own records, and the series may have further members that aren't given here. A pair of members is compared in the methods that have both. The methods disagree on it if two put it in opposite orders, each by more than any stated margin, and it's otherwise too close to tell if one is within that margin. Signs are counted likewise. A percentage is null where the mean size is within the margin. Agreement between methods doesn't show that they're right.", "quantities": [{"quantity": "standard potential against the hydrogen electrode, in V, with no outer waters", "methods_and_checks": ["Single points in def2-TZVPD and SMD water, with any CCSD(T) in a local approximation (DLPNO) and near its basis limit, on B3LYP-D4's structures and vibrations of the lowest forms that a learned potential proposed, at 25 °C. Each species' form was chosen by ωB97M-V, allowing for outer waters, and so needn't be its lowest without them, or in another method. Against 76 potentials that were measured, or follow from measured constants, ωB97M-V's values with no outer waters were 0.47 V off on average (83% of their mean size), with a mean error of +0.43. The other methods' average misses were: PBE0-D3(BJ) 0.36, r²SCAN-D4 0.27, LC-ωPBE-D3(BJ) 0.44, CCSD(T) 0.29 (on 12). Between like-charged cases that differ only in the ion or the ligand, the 104 changes were off by 29% of their measured mean size, and 99% of the 83 of 0.2 V or more had the right sign. Within one oxidation state, the 46 changes were off by 18% of their measured mean size, and 100% of the 35 of 0.2 V or more had the right sign. The check of ωB97M-V, whose marks were 0.3 V, 50% and 85%, was missed."], "members": [{"member": "Mo", "note": "[MoOF₄(HF)] + e⁻ ⇌ [MoF₅(OH)]⁻.", "ωB97M-V": 1.05, "PBE0-D3(BJ)": 0.79, "r²SCAN-D4": 0.5, "LC-ωPBE-D3(BJ)": 1.01}, {"member": "W", "note": "[WF₅(OH)] + e⁻ ⇌ [WF₅(OH)]⁻. Its record lists a doubt.", "ωB97M-V": 0.68, "PBE0-D3(BJ)": 0.39, "r²SCAN-D4": 0.07, "LC-ωPBE-D3(BJ)": 0.57}], "agreement": {"margin": 0.05, "all methods": {"on_each_member's_sign": {"agree": 2, "disagree": 0}, "on_each_pair's_order": {"agree": 1, "disagree": 0}}, "PBE0-D3(BJ) against ωB97M-V": {"on_each_member's_sign": {"agree": 2, "disagree": 0}, "on_each_pair's_order": {"agree": 1, "disagree": 0}, "mean_difference": -0.275, "mean_absolute_difference_as_percent_of_the_mean_size": 31.8, "mean_absolute_difference_in_changes_between_members_as_percent_of_their_mean_size": 8.1}, "r²SCAN-D4 against ωB97M-V": {"on_each_member's_sign": {"agree": 2, "disagree": 0}, "on_each_pair's_order": {"agree": 1, "disagree": 0}, "mean_difference": -0.58, "mean_absolute_difference_as_percent_of_the_mean_size": 67.1, "mean_absolute_difference_in_changes_between_members_as_percent_of_their_mean_size": 16.2}, "LC-ωPBE-D3(BJ) against ωB97M-V": {"on_each_member's_sign": {"agree": 2, "disagree": 0}, "on_each_pair's_order": {"agree": 1, "disagree": 0}, "mean_difference": -0.075, "mean_absolute_difference_as_percent_of_the_mean_size": 8.7, "mean_absolute_difference_in_changes_between_members_as_percent_of_their_mean_size": 18.9}}}]}